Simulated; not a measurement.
{"film": "Mo", "face": "Mo(321)", "precursor": "MoO2(acac)2", "co_reactants": ["SiH4"], "abbreviations": {"Hacac": "acetylacetone (enol), C5H8O2", "acac": "acetylacetonate, C5H7O2"}, "about": "A calculated cycle of thermal atomic layer deposition (ALD), in growth on one face of the film itself, so it says nothing of nucleation on another material. Its values are calculated, and use a measurement only where they say so. The precursor and the process may never have been tried, and volatility wasn't calculated. * marks an adsorbed species, (g) a gas and (s) a solid. Formulas show which atoms are joined, and no multiple bonds.", "caveat": "In rev-vdW-DF2's tests of this slab with Cl, CO and an adatom, a finer k-mesh than the energies' moved an energy of adsorption by up to 0.02 eV (0.9%), a wider cell (where the site was the same) by 0.010 eV (0.5%), and more held layers by 0.007 eV (0.4%), where the percentages are of those energies' mean size.", "series": ["Thermal ALD on Mo(321) with SiH4, in which the metal's precursor changes", "Thermal ALD on Mo(321) from MoO2(acac)2, in which the co-reactant changes", "Thermal ALD from MoO2(acac)2 and SiH4, in which the film or its face changes"], "conditions": "MoO2(acac)2 at 10 Pa for 2 s, then SiH4 at 100 Pa for 10 s, each followed by 5 s in vacuum.", "method": {"slab": "The slab was cut from the crystal at rev-vdW-DF2's lattice (a = 3.149 Å), and is 8.2 Å thick, with its lowest 45% of atoms held. It has narrow (110) terraces, between close-packed steps.", "dft": "Plane-wave PAW DFT in our DFT code. Each adsorbed fragment and each step was calculated alone on a slab about 11 to 14 Å wide. Learned potentials proposed poses and paths, and rev-vdW-DF2 gave the structures and the adsorbates' harmonic vibrations. r²SCAN+rVV10, optB88-vdW and RPBE are single points on those. optB88-vdW is close kin to rev-vdW-DF2, so their agreement shows little. RPBE has no dispersion, and can leave a molecule unbound on those structures, which acts as a false barrier to its landing, so its kinetics means little for bulky precursors.", "network": "The steps were listed by rule: the loss of each ligand, the scissions of small fragments, chosen transfers of H and of ligands, and the ways to volatile products. A step outside that list may be faster. A metal complex or silane that any of our cycles doses is taken only in the pose in which it lands, even where a step makes it on the face. Some have a form that is lower by 0.2 to about 2 eV, so such a step can be far too slow. A larger ligand breaks down only by the one or two routes that a rough search with the learned potential PET-MAD found easiest, and takes H in one order. That choice matters: for one Ru precursor, adding other cycles' carbon fragments cut the growth 7 to 600 times, and the precursor's own deposition thousands of times.", "rates": "Harmonic transition-state theory, on the adsorbates' own modes less a saddle's lowest, with those under 50 cm⁻¹ raised to that, and ideal gases with their full entropy. There's no tunnelling, and equivalent paths count once. Diffusion and a molecule's landing in its adsorbed state are assumed to have no barrier. An atom joins or leaves a solid, with no barrier, as a bare adatom. On a flat face a lone one usually lies well above the solid, so the last ligand may leave more easily at a real step or island. A metal atom can also do so with one of the face's O, as at a kink, and in a further run with one halogen. Either can give etching, which may or may not be real. Where DFT's layers of a compound film's own elements, or of Al or Zn, gather into islands, atoms also pass straight between those and the solids, which can speed etching as well as growth, though a step's values are a lone adatom's. Other atoms first have to leave theirs.", "simulation": "Our own mean-field rate equations, with 15 sites a nm² and nothing fitted to measurements, ran from the clean face for up to 100 cycles. Residues can go on building up for thousands, so even a growth that isn't marked as still changing may later fall, or stop. By-products never return, one with a metal, Si or B but no C or H leaves no faster than its vapour pressure in that functional allows (where it isn't also a reactant, and the calculated solids and 100 Pa of O2 can make it up; RPBE's is often many powers of ten above the others', and can give false etching), and the face keeps its structure. In a cycle, residues stay on top and block the face, and a solid that their chemical potentials favour is only noted. The precursor was also run by itself, on the steps that all its cycles on this face share, and once more with its metal's carbides, nitrides, oxides and phosphides free to grow and one atomic layer of the film within reach. Any carbon of its own can also become graphite, with no barrier, in a third such run, and in no other. In those three its own O, and its N except on a nitride, are crowded as its other fragments are. No other solid has a surface of its own, so the model can miss the growth of an oxide that ends a real window. The cycles ended sooner only where they repeated exactly, or were very slow to integrate. Any others are marked as still changing if their deposit varied by over 5% plus 0.005 atoms a nm² in the last 30, unless they swing. A swing's mean can depend on the time steps. Si or B that nothing takes up stays adsorbed, so its dose limits itself by assumption. Bare foreign adatoms that are under 1e-20 a site name no solid, unless the face also holds islands of them, or bare carbon chains.", "crowding": "A fragment's binding weakens as in DFT's layers of it, or of one with the same two or more atoms other than H, and steeply beyond the densest, which a small cell can make too sharp for a large ligand. Any other, and NH3, is raised by the layer's spreading pressure times its van der Waals footprint, and if it's volatile by at most its binding. Any attraction in DFT's layers is left out, unless single atoms gather into islands. A gas with a calculated vapour pressure counts as volatile above 1e-4 Pa, a sharp switch that can itself start or stop the growth. Only this cycle's own layers lend their curves, so another cycle on this face may crowd the same fragment differently. A molecule that may lie on top of the layer takes almost no room, so one that evaporates slowly can pile up past a layer. A metal complex's saddle is raised as its reactants are, and any other by the mean of its two sides. There are no hydrogen bonds between unlike species, so NH3 and H2O are hindered too much. In 5678 of our rev-vdW-DF2 calculations of a fragment or a saddle in a layer of another, made after this rule was chosen, the mean rise was 0.52 eV, and 0.80 eV by this rule, whose mean error was 0.50 eV (77% of the rises' mean size). 40% of those layers were of O, CO, Cl or F, and 75% on pure metals. A full layer can jam, since a step's products need their whole size in it, which can give a false lack of growth. Growth can be very sensitive to those sizes: making one residue 7% smaller cut one cycle's a hundredfold, and giving fragments that differ only in H their own sizes, in place of one, moved some onsets by over 200 K, in several functionals alike. The model also assumes that H crowds only H, that bare metal atoms crowd only each other, that a co-reactant's own O, N, halogen, Si, B, Al or Zn species crowd only each other (but for O beside a halide or oxide precursor), and that all the rest crowd each other. In DFT's layers those groups do crowd each other. The assumption stands in for a real layer's defects and for reactions on top of it, so the groups' amounts can add up to more than a real face holds. One further run has a single group. Where a layer was calculated in two cells, and its lone fragment binds more strongly in the wider one than in the narrower, that gain is left out, as is any smaller repulsion."}, "checks_against_measurements": ["This model missed our pass mark against published processes (70% of each outcome right, and temperatures within 50 K, better than guessing their median and 75% in order). So did an earlier version, whose cases guided its changes. It ran at its own doses, on flat faces, and is fitted to no case, but wasn't built blind to any. Growth counted, self-limited or not, at any temperature that the paper tried, unless one foreign solid stayed favoured. The figures are rev-vdW-DF2's. Its new cases are too few for a pass. Of 6 processes that grew the metal, it grew it in 3, but all of those are just old cases with one more dose. In 6 that grew an oxide or a nitride, it grew no metal, but nothing else either. For 7 precursors, its temperatures of decomposition were a mean 219 K from the published ones (42% of the absolute temperature; +162 K with its sign), or 120 K (23%; +40 K) if their carbon can become graphite, against 85 K for guessing their median. Many of the published ones are only upper bounds, and one is disputed. On the old cases, which are no test of the changes, it grew the metal in 19 of the 24 that did (RPBE in 4, and rev-vdW-DF2 in 2 if every adsorbate crowds every other), and wrongly in 3 of the 11 that didn't. It was off by 78 K (16%; +58 K) in 18 lowest reported temperatures of growth, against 47 K for guessing, and by 267 K (50%; +255 K) in 8 of decomposition, or 126 K (24%; +37 K) with graphite, against 86 K. Temperatures outside 50 to 650 °C count as those ends, and without graphite 9 of the 15 precursors didn't decompose below 650 °C. Most of the processes that grew the metal burn the ligands of Ru, Rh or Ir, and none confirms the model's growth from a chloride, or of a silicide or an aluminide.", "Against the tabulated enthalpies of 26 whole reactions of 12 precursors (halides, carbonyls and RuO₄), for each molecule of precursor, the mean absolute error was 1.57 eV (47% of the mean size) in rev-vdW-DF2, 1.59 (47%) in r²SCAN+rVV10, 1.94 (57%) in optB88-vdW and 1.76 (52%) in RPBE. Every one was too far uphill in every method, so the methods' spread doesn't show this error. VASP repeated three of them in all but RPBE, and was a further 0.05 to 0.36 eV uphill (2% to 13% of the error). In rev-vdW-DF2, 93 differences between them of over 0.3 eV (5.1 on average) were 15% off, and 95% had the right sign. So rev-vdW-DF2 missed our pass mark (0.5 eV and 15%). For 3 that burn two precursors' ligands, the mean absolute error was 5.53 eV (8.9% of the mean size) in rev-vdW-DF2, 4.46 (7.1%) in r²SCAN+rVV10, 5.67 (9.1%) in optB88-vdW and 4.88 (7.8%) in RPBE. So rev-vdW-DF2 missed our pass mark (the same).", "Against 15 barriers of small molecules on Ru, Rh, Ir and NiAl, derived from measurements (three are those of functionals that match molecular beams, one of them RPBE), the mean absolute error was 0.41 eV (46% of the mean size) in rev-vdW-DF2, 0.50 (55%) in r²SCAN+rVV10, 0.35 (39%) in optB88-vdW and 0.16 (18%) in RPBE. On average rev-vdW-DF2 put the 7 from the gas 0.56 eV (77%) too low, the 5 splittings on the surface 0.29 eV (31%) too low and the 3 recombinations 0.28 eV (22%) too high. In rev-vdW-DF2, 29 differences between them of over 0.2 eV (0.87 on average) were 58% off, and 86% had the right sign. So rev-vdW-DF2 missed our pass mark (0.2 eV and 25%, with differences under 50% off and 85% right in sign). RPBE met it. Trends between faces are barely tested. No measured case had a halogen, a precursor or a large ligand, or was on Mo or a silicide.", "Against 9 binding energies of H, O and small molecules on Ru, Rh and Ir, derived from measurements, the mean absolute error was 0.33 eV (29% of the mean size) in rev-vdW-DF2, 0.49 (43%) in r²SCAN+rVV10, 0.33 (29%) in optB88-vdW and 0.29 (25%) in RPBE. In rev-vdW-DF2, all of them were too strong. RPBE's error is mostly that of NH₃ and two alkanes, which it binds too weakly or not at all. In rev-vdW-DF2, 7 differences between them of over 0.2 eV (0.61 on average) were 25% off, and 100% had the right sign. So rev-vdW-DF2 missed our pass mark (0.2 eV and 25%, with differences under 50% off and 85% right in sign). Trends between faces are barely tested. No measured case had a halogen, a precursor or a large ligand, or was on Mo or a compound."], "this_network": {"fragments": 106, "steps": {"with a saddle": 188, "with no saddle on their lowest proposed path": 6, "with an estimated top": 6}, "layers": 14}, "how_steps_are_given": "Each functional's list is the reaction energy and the barrier (electronic, in eV), and log10 of the rate constant per second at 200, 300 and 400 °C. All are for the bare face, and count from reactants that lie apart, so crowding changes them. A rate is the constant times each reactant's coverage, and a landing's is for one site at its dose's pressure. The bonds and the prefactor are rev-vdW-DF2's, and the prefactor goes with the electronic barrier at 300 °C. The lists of fastest steps rank only scissions, chosen transfers and desorption, and not additions or most other reverse steps, which may be faster.", "cycle": {"simulation": "rev-vdW-DF2's at 400 °C", "outcome": "no growth of Mo, with solid MoSi2 favoured", "route": "A closed route for one unit of film, which doesn't run at any useful rate. It's pieced together from the commonest steps in any of that simulation's cycles, with a preference for taking up a co-reactant and for ordinary by-products.", "net": {"reaction": "MoO2(acac)2(g) + 6 SiH4(g) → Mo(s) + 10/3 CH3CCH(g) + 6 SiO(g) + 37/3 H2(g)", "electronic energy, and free energy at 200, 300 and 400 °C with each gas at 1 bar, in eV": {"rev-vdW-DF2": [13.69, 2.92, 0.9, -1.12], "r²SCAN+rVV10": [16.44, 5.68, 3.66, 1.63], "optB88-vdW": [13.63, 2.86, 0.84, -1.18], "RPBE": [12.43, 1.67, -0.35, -2.38]}, "agreement": "The functionals disagree on the sign at 300 °C, where they differ by up to 4.01 eV, or 279% of its mean size.", "by_other_methods": {"about": "Enthalpy at 298 K, partly from measurement. The gases and the solid's free atoms are in each method, in Gaussians, with rev-vdW-DF2's vibrations. The atoms condense by their elements' measured enthalpies of sublimation (CRC Handbook, 2000), and a compound forms from its elements in rev-vdW-DF2. It has no spin–orbit coupling, whose lowering of a heavy atom would put deposition further downhill. No rate or simulation uses it. Against the tabulated enthalpies of 12 reductions of gaseous halides and oxides by H₂, the mean absolute error was 0.46 eV (20% of the mean size) in ωB97M-V, 0.55 (23%) in ωB97M(2) and 0.35 (15%) in CCSD(T). So ωB97M-V missed our pass mark (0.5 eV and 15%). On the 26 reactions by which the slabs' methods were checked, the mean absolute error was 0.72 eV (21% of the mean size) in ωB97M-V, 0.85 (25%) in ωB97M(2) and 0.32 (9.4%) in CCSD(T). On the 3 that burn ligands, the mean absolute error was 1.68 eV (2.7% of the mean size) in ωB97M-V, 1.68 (2.7%) in ωB97M(2) and 0.32 (2.1%) in CCSD(T) (on the 1 that gave a value). No scored case had Rh or Ir.", "enthalpy_at_25_°C_eV": {"CCSD(T)": 11.42, "ωB97M-V": 11.29, "ωB97M(2)": 11.94}}}, "doses": [{"dose": "MoO2(acac)2", "sum": "MoO2(acac)2(g) + 6 Si* → Mo(s) + 10/3 CH3CCH(g) + 6 SiO(g) + 1/3 H2(g)", "steps": [{"step": "MoO2(acac)2(g) → MoO2(acac)2*", "rev-vdW-DF2": [-7.17, 0.0, 3.7, 3.6, 3.6], "r²SCAN+rVV10": [-8.0, 0.0, 3.7, 3.6, 3.6], "optB88-vdW": [-6.97, 0.0, 3.7, 3.6, 3.6], "RPBE": [-3.54, 0.0, 3.7, 3.6, 3.6]}, {"step": "MoO2(acac)2* → MoO2(acac)* + acac*", "note": "Its lowest proposed path had no saddle. Any further barrier is the height of a pose on that path over the lowest one.", "rev-vdW-DF2": [-1.91, 7.7, 8.7, 9.4], "r²SCAN+rVV10": [-2.15, 0.55, 6.6, 7.8, 8.7], "optB88-vdW": [-1.71, 0.23, 10.0, 10.6, 11.1], "RPBE": [-1.48, 0.0, 13.0, 13.1, 13.1], "log10_prefactor": 12.6}, {"step": "MoO2(acac)* → MoO(acac)* + O*", "rev-vdW-DF2": [-0.87, 0.28, 9.9, 10.5, 10.8], "r²SCAN+rVV10": [-0.92, 0.32, 9.6, 10.2, 10.6], "optB88-vdW": [-0.94, 0.25, 10.2, 10.7, 11.0], "RPBE": [-0.99, 0.11, 11.8, 12.0, 12.1], "bonds_at_the_saddle": "Mo–O 2.62 Å", "log10_prefactor": 13.0}, {"step": "MoO(acac)* → MoO* + acac*", "rev-vdW-DF2": [0.17, 0.67, 6.0, 7.3, 8.2], "r²SCAN+rVV10": [0.23, 0.77, 4.9, 6.4, 7.4], "optB88-vdW": [0.54, 7.3, 8.4, 9.2], "RPBE": [-0.06, 0.21, 10.9, 11.4, 11.7], "bonds_at_the_saddle": "Mo–C 3.02 Å", "log10_prefactor": 13.2}, {"step": "acac* → CH3C(O)CHC(CH2)O* + H*", "times": "2", "rev-vdW-DF2": [-0.64, 0.38, 10.0, 10.5, 10.9], "r²SCAN+rVV10": [-0.77, 0.36, 10.1, 10.6, 11.0], "optB88-vdW": [-0.58, 0.42, 9.6, 10.2, 10.6], "RPBE": [-0.47, 0.53, 8.4, 9.2, 9.8], "bonds_at_the_saddle": "C–H 1.46 Å", "log10_prefactor": 13.8}, {"step": "CH3C(O)CHC(CH2)O* → CH3CCHC(CH2)O* + O*", "times": "2", "rev-vdW-DF2": [-1.26, 0.65, 6.5, 7.6, 8.4], "r²SCAN+rVV10": [-1.37, 0.68, 6.2, 7.4, 8.2], "optB88-vdW": [-1.2, 0.68, 6.2, 7.4, 8.2], "RPBE": [-1.2, 1.15, 1.2, 3.2, 4.7], "bonds_at_the_saddle": "C–O 1.80 Å", "log10_prefactor": 13.4}, {"step": "CH3CCHC(CH2)O* → CH3CCHC(CH)O* + H*", "times": "2", "rev-vdW-DF2": [-0.41, 0.74, 6.6, 7.7, 8.5], "r²SCAN+rVV10": [-0.44, 0.82, 5.7, 7.0, 7.9], "optB88-vdW": [-0.31, 0.88, 5.1, 6.5, 7.5], "RPBE": [-0.09, 1.11, 2.6, 4.4, 5.7], "bonds_at_the_saddle": "C–H 1.58 Å", "log10_prefactor": 14.2}, {"step": "CH3CCHC(CH)O* → CH3CCHC(C)O* + H*", "times": "2", "rev-vdW-DF2": [-0.62, 0.33, 10.6, 11.1, 11.4], "r²SCAN+rVV10": [-0.72, 0.36, 10.4, 10.9, 11.3], "optB88-vdW": [-0.68, 0.37, 10.3, 10.8, 11.2], "RPBE": [-0.81, 0.36, 10.4, 10.9, 11.2], "bonds_at_the_saddle": "C–H 1.48 Å", "log10_prefactor": 14.0}, {"step": "CH3CCHC(C)O* → CH3CCHCC* + O*", "times": "2", "rev-vdW-DF2": [-1.52, 0.58, 7.3, 8.3, 9.1], "r²SCAN+rVV10": [-1.62, 0.66, 6.5, 7.6, 8.5], "optB88-vdW": [-1.54, 0.59, 7.3, 8.3, 9.0], "RPBE": [-1.59, 0.57, 7.4, 8.4, 9.2], "bonds_at_the_saddle": "C–O 1.90 Å", "log10_prefactor": 13.5}, {"step": "CH3CCHCC* → CH3CCH* + C2*", "times": "2", "rev-vdW-DF2": [-0.62, 0.7, 6.1, 7.3, 8.1], "r²SCAN+rVV10": [-0.77, 0.69, 6.3, 7.4, 8.2], "optB88-vdW": [-0.62, 0.84, 4.6, 6.1, 7.1], "RPBE": [-0.66, 0.93, 3.7, 5.3, 6.4], "bonds_at_the_saddle": "C–C 1.88 Å", "log10_prefactor": 13.5}, {"step": "C2* → 2 C*", "times": "2/3", "rev-vdW-DF2": [0.3, 1.63, -3.6, -0.7, 1.4], "r²SCAN+rVV10": [0.34, 1.74, -4.8, -1.6, 0.6], "optB88-vdW": [0.32, 1.66, -3.9, -0.9, 1.2], "RPBE": [0.36, 1.64, -3.7, -0.7, 1.4], "bonds_at_the_saddle": "C–C 1.97 Å", "log10_prefactor": 13.6}, {"step": "MoO* → Mo(s) + O*, as at a kink, with no saddle by assumption", "reaction_energy_eV": {"rev-vdW-DF2": -0.34, "r²SCAN+rVV10": -0.37, "optB88-vdW": -0.3, "RPBE": -0.28}}, {"step": "Si* + O* → SiO*", "times": "6", "rev-vdW-DF2": [0.86, 3.9, 5.5, 6.6], "r²SCAN+rVV10": [0.49, 1.01, 2.3, 4.2, 5.5], "optB88-vdW": [0.43, 0.85, 4.0, 5.6, 6.7], "RPBE": [0.41, 0.81, 4.4, 5.9, 7.0], "bonds_at_the_saddle": "O–Si 2.39 Å", "log10_prefactor": 13.1}, {"step": "SiO* → SiO(g)", "times": "6", "rev-vdW-DF2": [4.48, 4.48, -30.4, -22.2, -16.5], "r²SCAN+rVV10": [5.09, 5.09, -36.9, -27.6, -21.1], "optB88-vdW": [4.32, 4.32, -28.7, -20.8, -15.3], "RPBE": [3.88, 3.88, -24.0, -16.9, -12.0], "log10_prefactor": 17.2}, {"step": "C* + H* → CH*", "times": "4/3", "rev-vdW-DF2": [0.94, 3.4, 5.2, 6.4], "r²SCAN+rVV10": [0.26, 1.04, 2.5, 4.4, 5.7], "optB88-vdW": [0.19, 0.99, 3.0, 4.8, 6.1], "RPBE": [0.2, 0.96, 3.2, 5.0, 6.2], "bonds_at_the_saddle": "C–H 1.55 Å", "log10_prefactor": 13.5}, {"step": "C2* + CH* → CHCC*", "times": "4/3", "rev-vdW-DF2": [0.21, 0.97, 2.1, 3.9, 5.2], "r²SCAN+rVV10": [0.28, 1.08, 0.9, 2.9, 4.3], "optB88-vdW": [0.16, 1.06, 1.2, 3.1, 4.5], "RPBE": [0.09, 1.05, 1.3, 3.2, 4.6], "bonds_at_the_saddle": "C–C 1.89 Å", "log10_prefactor": 12.4}, {"step": "CHCC* + H* → CHCCH*", "times": "4/3", "rev-vdW-DF2": [0.49, 1.13, 1.3, 3.4, 4.9], "r²SCAN+rVV10": [0.57, 1.26, 0.0, 2.3, 3.9], "optB88-vdW": [0.53, 1.2, 0.6, 2.8, 4.4], "RPBE": [0.54, 1.2, 0.7, 2.9, 4.4], "bonds_at_the_saddle": "C–H 1.54 Å", "log10_prefactor": 13.4}, {"step": "CHCCH* + H* → CH2CCH*", "times": "4/3", "rev-vdW-DF2": [0.4, 0.98, 2.8, 4.6, 5.9], "r²SCAN+rVV10": [0.52, 1.09, 1.6, 3.6, 5.1], "optB88-vdW": [0.39, 1.02, 2.4, 4.3, 5.6], "RPBE": [0.42, 1.0, 2.6, 4.4, 5.8], "bonds_at_the_saddle": "C–H 1.53 Å", "log10_prefactor": 13.2}, {"step": "CH2CCH* + H* → CH3CCH*", "times": "4/3", "rev-vdW-DF2": [0.21, 0.71, 5.0, 6.4, 7.4], "r²SCAN+rVV10": [0.25, 0.75, 4.7, 6.1, 7.1], "optB88-vdW": [0.15, 0.72, 4.9, 6.3, 7.3], "RPBE": [-0.03, 0.51, 7.2, 8.2, 8.9], "bonds_at_the_saddle": "C–H 1.56 Å", "log10_prefactor": 12.7}, {"step": "CH3CCH* → CH3CCH(g)", "times": "10/3", "rev-vdW-DF2": [3.73, 3.73, -21.8, -15.0, -10.2], "r²SCAN+rVV10": [4.06, 4.06, -25.4, -17.9, -12.7], "optB88-vdW": [3.59, 3.59, -20.3, -13.8, -9.2], "RPBE": [2.83, 2.83, -12.2, -7.1, -3.5], "log10_prefactor": 17.8}, {"step": "2 H* → H2*", "times": "1/3", "rev-vdW-DF2": [1.09, 1.13, 1.6, 3.8, 5.3], "r²SCAN+rVV10": [1.22, 1.23, 0.1, 2.6, 4.3], "optB88-vdW": [1.1, 1.15, 1.4, 3.6, 5.1], "RPBE": [1.1, 1.13, 1.5, 3.7, 5.2], "bonds_at_the_saddle": "H–H 1.11 Å", "log10_prefactor": 13.7}, {"step": "H2* → H2(g)", "times": "1/3", "rev-vdW-DF2": [0.44, 0.44, 10.3, 11.0, 11.5], "r²SCAN+rVV10": [0.57, 0.57, 8.9, 9.9, 10.5], "optB88-vdW": [0.41, 0.41, 10.6, 11.3, 11.8], "RPBE": [0.27, 0.27, 12.1, 12.5, 12.8], "log10_prefactor": 14.9}]}, {"dose": "SiH4", "sum": "6 SiH4(g) → 12 H2(g) + 6 Si*", "steps": [{"step": "SiH4(g) → SiH2* + 2 H*", "times": "6", "note": "No minimum was found for SiH4*, whose pieces stand for it.", "rev-vdW-DF2": [-3.66, 0.0, 5.2, 5.1, 5.1], "r²SCAN+rVV10": [-4.16, 0.0, 5.2, 5.1, 5.1], "optB88-vdW": [-3.45, 0.0, 5.2, 5.1, 5.1], "RPBE": [-3.06, 0.0, 5.2, 5.1, 5.1]}, {"step": "SiH2* → SiH* + H*", "times": "6", "rev-vdW-DF2": [-0.53, 11.2, 11.5, 11.7], "r²SCAN+rVV10": [-0.58, 0.17, 11.3, 11.6, 11.8], "optB88-vdW": [-0.51, 0.2, 10.9, 11.3, 11.5], "RPBE": [-0.49, 0.23, 10.7, 11.1, 11.4], "bonds_at_the_saddle": "Si–H 1.54 Å", "log10_prefactor": 13.1}, {"step": "SiH* → Si* + H*", "times": "6", "rev-vdW-DF2": [-0.68, 0.03, 12.9, 12.9, 12.9], "r²SCAN+rVV10": [-0.74, 0.04, 12.7, 12.8, 12.8], "optB88-vdW": [-0.7, 0.03, 12.8, 12.9, 12.9], "RPBE": [-0.71, 0.03, 12.9, 12.9, 13.0], "bonds_at_the_saddle": "Si–H 1.81 Å", "log10_prefactor": 13.2}, {"step": "2 H* → H2*", "times": "12", "values": "as above"}, {"step": "H2* → H2(g)", "times": "12", "values": "as above"}]}]}, "competing_reactions": {"fastest_steps_of_each_reactant_and_ligand": {"MoO2(acac)2*": [{"step": "MoO2(acac)2* → MoO(acac)2* + O*", "rev-vdW-DF2": [-1.41, 0.14, 10.9, 11.1, 11.3], "r²SCAN+rVV10": [-1.65, 0.14, 10.8, 11.1, 11.3], "optB88-vdW": [-1.26, 0.15, 10.8, 11.0, 11.2], "RPBE": [-0.81, 0.15, 10.7, 11.0, 11.2], "bonds_at_the_saddle": "Mo–O 3.33 Å", "log10_prefactor": 12.3}, {"step": "MoO2(acac)2* → MoO2(acac)* + acac*", "values": "as above"}, {"step": "MoO2(acac)2* → MoO2(CH3C(O)CHC(CH2)O)(acac)* + H*", "rev-vdW-DF2": [-1.48, 0.59, 7.7, 8.6, 9.3], "r²SCAN+rVV10": [-1.71, 0.5, 8.6, 9.4, 9.9], "optB88-vdW": [-1.28, 0.62, 7.3, 8.3, 9.1], "RPBE": [-0.7, 0.42, 9.5, 10.1, 10.6], "bonds_at_the_saddle": "C–H 1.40 Å", "log10_prefactor": 13.8}, {"step": "MoO2(acac)2* → MoO2(acac)2(g)", "rev-vdW-DF2": [7.17, 7.17, -55.4, -41.9, -32.5], "r²SCAN+rVV10": [8.0, 8.0, -64.3, -49.3, -38.8], "optB88-vdW": [6.97, 6.97, -53.3, -40.2, -31.0], "RPBE": [3.54, 3.54, -16.8, -10.0, -5.3], "log10_prefactor": 21.1}], "acac*": [{"step": "acac* → CH3C(O)CHC(CH2)O* + H*", "values": "as above"}, {"step": "acac* + O* → CH3C(O)CHC(CH2)O* + OH*", "rev-vdW-DF2": [0.14, 1.26, 0.3, 2.5, 4.1], "r²SCAN+rVV10": [0.08, 1.33, -0.5, 1.9, 3.6], "optB88-vdW": [0.2, 1.14, 1.6, 3.6, 5.0], "RPBE": [0.19, 1.04, 2.6, 4.4, 5.7], "bonds_at_the_saddle": "C–H 1.46 Å, H–O 1.19 Å", "log10_prefactor": 13.6}]}, "the_precursor_alone": {"about": "One dose and purge of the precursor on the clean face at 400 °C, in rev-vdW-DF2's simulation.", "gases_given_off_less_taken_up_per_nm2": {"H2(g)": 15, "CO(g)": 12, "MoO2(acac)2(g)": -2.1}, "left_on_each_nm2": {"C*": 5.3, "C2*": 1.9, "O*": 0.85}, "one_of_its_routes": "MoO2(acac)2(g) → Mo(s) + 6 CO(g) + 7 H2(g) + 4 C*", "steps": [{"step": "MoO2(acac)2(g) → MoO2(acac)2*", "values": "as above"}, {"step": "MoO2(acac)2* → MoO2(acac)* + acac*", "values": "as above"}, {"step": "MoO2(acac)* → MoO(acac)* + O*", "values": "as above"}, {"step": "MoO(acac)* → MoO* + acac*", "values": "as above"}, {"step": "acac* → CH3C(O)CHC(CH2)O* + H*", "times": "2", "values": "as above"}, {"step": "CH3C(O)CHC(CH2)O* → CH2C(O)CHC(CH2)O* + H*", "times": "2", "rev-vdW-DF2": [-0.37, 0.55, 7.9, 8.8, 9.3], "r²SCAN+rVV10": [0.56, 7.8, 8.6, 9.2], "optB88-vdW": [-0.36, 0.6, 7.4, 8.3, 9.0], "RPBE": [-0.2, 0.75, 5.7, 6.9, 7.8], "bonds_at_the_saddle": "C–H 1.46 Å", "log10_prefactor": 13.6}, {"step": "CH2C(O)CHC(CH2)O* → CH2C(O)CHC(CH)O* + H*", "times": "2", "rev-vdW-DF2": [-0.73, 0.47, 9.5, 10.0, 10.5], "r²SCAN+rVV10": [-0.85, 0.46, 9.6, 10.2, 10.6], "optB88-vdW": [-0.66, 0.58, 8.3, 9.1, 9.6], "RPBE": [-0.54, 0.72, 6.8, 7.8, 8.6], "bonds_at_the_saddle": "C–H 1.56 Å", "log10_prefactor": 14.2}, {"step": "CH2C(O)CHC(CH)O* → CH2C(O)CHC(C)O* + H*", "times": "2", "rev-vdW-DF2": [-0.62, 0.3, 10.9, 11.4, 11.7], "r²SCAN+rVV10": [-0.69, 0.31, 10.8, 11.2, 11.5], "optB88-vdW": [-0.65, 0.33, 10.5, 11.0, 11.4], "RPBE": [-0.66, 0.32, 10.7, 11.2, 11.5], "bonds_at_the_saddle": "C–H 1.50 Å", "log10_prefactor": 14.0}, {"step": "CH2C(O)CHC(C)O* → CH2C(O)CC(C)O* + H*", "times": "2", "rev-vdW-DF2": [-0.05, 1.07, 3.6, 5.3, 6.5], "r²SCAN+rVV10": [-0.11, 1.12, 3.1, 4.9, 6.1], "optB88-vdW": [0.12, 1.28, 1.3, 3.4, 4.9], "RPBE": [0.12, 1.29, 1.2, 3.3, 4.8], "bonds_at_the_saddle": "C–H 1.61 Å", "log10_prefactor": 14.7}, {"step": "CH2C(O)CC(C)O* → CHC(O)CC(C)O* + H*", "times": "2", "rev-vdW-DF2": [-0.58, 0.39, 10.1, 10.7, 11.0], "r²SCAN+rVV10": [-0.66, 0.4, 10.0, 10.6, 11.0], "optB88-vdW": [-0.6, 0.44, 9.6, 10.2, 10.7], "RPBE": [-0.62, 0.4, 10.0, 10.5, 10.9], "bonds_at_the_saddle": "C–H 1.54 Å", "log10_prefactor": 14.1}, {"step": "CHC(O)CC(C)O* → CC(O)CC(C)O* + H*", "times": "2", "rev-vdW-DF2": [0.08, 0.91, 5.1, 6.5, 7.5], "r²SCAN+rVV10": [0.01, 0.92, 5.0, 6.4, 7.5], "optB88-vdW": [0.08, 1.01, 4.1, 5.7, 6.8], "RPBE": [0.03, 0.98, 4.4, 6.0, 7.1], "bonds_at_the_saddle": "C–H 1.64 Å", "log10_prefactor": 14.6}, {"step": "CC(O)CC(C)O* → CC(C)O* + CCO*", "times": "2", "rev-vdW-DF2": [-0.15, 1.2, 1.5, 3.7, 5.2], "r²SCAN+rVV10": [1.2, 1.6, 3.7, 5.2], "optB88-vdW": [-0.11, 1.28, 0.7, 2.9, 4.5], "RPBE": [-0.25, 1.19, 1.7, 3.8, 5.3], "bonds_at_the_saddle": "C–C 2.17 Å", "log10_prefactor": 14.2}, {"step": "CC(C)O* → CCO* + C*", "times": "2", "rev-vdW-DF2": [-0.25, 1.03, 3.2, 5.0, 6.3], "r²SCAN+rVV10": [-0.33, 1.06, 2.8, 4.7, 6.1], "optB88-vdW": [-0.31, 1.03, 3.2, 5.0, 6.3], "RPBE": [-0.34, 0.98, 3.7, 5.5, 6.7], "bonds_at_the_saddle": "C–C 2.15 Å", "log10_prefactor": 14.1}, {"step": "CCO* → CO* + C*", "times": "4", "rev-vdW-DF2": [0.04, 0.85, 4.3, 5.8, 6.9], "r²SCAN+rVV10": [0.06, 0.98, 2.9, 4.7, 6.0], "optB88-vdW": [0.04, 0.85, 4.3, 5.8, 6.9], "RPBE": [0.0, 0.85, 4.3, 5.9, 6.9], "bonds_at_the_saddle": "C–C 1.98 Å", "log10_prefactor": 13.3}, {"step": "MoO* → Mo(s) + O*, as at a kink, with no saddle by assumption", "values": "as above"}, {"step": "C* + O* → CO*", "times": "2", "rev-vdW-DF2": [1.35, 1.9, -6.9, -3.4, -0.9], "r²SCAN+rVV10": [1.5, 2.06, -8.6, -4.8, -2.1], "optB88-vdW": [1.36, 1.9, -6.9, -3.4, -0.9], "RPBE": [1.21, 1.83, -6.2, -2.8, -0.4], "bonds_at_the_saddle": "C–O 1.81 Å", "log10_prefactor": 13.3}, {"step": "CO* → CO(g)", "times": "6", "rev-vdW-DF2": [2.23, 2.23, -7.3, -3.2, -0.4], "r²SCAN+rVV10": [2.42, 2.42, -9.3, -4.9, -1.8], "optB88-vdW": [2.12, 2.12, -6.1, -2.3, 0.4], "RPBE": [1.59, 1.59, -0.5, 2.4, 4.4], "log10_prefactor": 16.4}, {"step": "2 H* → H2*", "times": "7", "values": "as above"}, {"step": "H2* → H2(g)", "times": "7", "values": "as above"}]}, "by_thermodynamics": {"about": "Each reactant's most favourable overall reaction by itself or with the film, whatever its rate, among the calculated solids and this network's gases, by rev-vdW-DF2's free energy at 300 °C.", "MoO2(acac)2": {"reaction": "22 Mo(s) + MoO2(acac)2(g) → 10 Mo2C(s) + 3 MoO2(s) + 7 H2(g)", "electronic energy, and free energy at 200, 300 and 400 °C with each gas at 1 bar, in eV": {"rev-vdW-DF2": [-9.83, -14.19, -14.71, -15.26], "r²SCAN+rVV10": [-9.15, -13.51, -14.02, -14.58], "optB88-vdW": [-9.86, -14.22, -14.74, -15.29], "RPBE": [-4.79, -9.15, -9.66, -10.22]}, "agreement": "The functionals agree on the sign at 300 °C, where they differ by up to 5.08 eV, or 38% of its mean size."}, "SiH4": {"reaction": "3 Mo(s) + SiH4(g) → Mo3Si(s) + 2 H2(g)", "electronic energy, and free energy at 200, 300 and 400 °C with each gas at 1 bar, in eV": {"rev-vdW-DF2": [-1.44, -1.94, -2.03, -2.13], "r²SCAN+rVV10": [-1.55, -2.05, -2.14, -2.23], "optB88-vdW": [-1.19, -1.69, -1.78, -1.88], "RPBE": [-1.24, -1.74, -1.83, -1.93]}, "agreement": "The functionals agree on the sign at 300 °C, where they differ by up to 0.36 eV, or 19% of its mean size."}}, "decomposition_in_the_gas": {"method": "Single points in Gaussian bases in our DFT code, on PBE0-D3(BJ) structures, for the single steps that a search with the learned potential OrbMol-v2 found likeliest. Saddles have transition-state theory's rates, and bonds that break without one a ceiling, from rejoining at every collision. The rates are for 10 Pa of the vapour in 100 Pa of N2, and are forward ones alone, so less is lost where the products rejoin. Surfaces, chains and routes of several steps aren't counted, and can be far faster. Against 5 measured rates of silanes' and aluminium alkyls' eliminations at high pressure, the rates were off by a mean factor of 18.1 in ωB97M-V, 19.8 in PBE0-D3(BJ) and 86.0 in r²SCAN-D4. As free-energy barriers, in ωB97M-V, 8 differences between them of over 0.2 eV (0.68 on average) were 29% off, and 100% had the right sign. So ωB97M-V missed our pass mark (tenfold, with differences under 50% off and 85% right in sign). No transition metal's rate was checked, nor the slowing at low pressure. These rates aren't in the simulation.", "MoO2(acac)2": {"fastest_at_400_°C": "MoO2(acac)2 → MoO2(CH3C(O)CHC(CH2)O) + Hacac", "log10 of the calculated channels' forward rate per second at 200, 300 and 400 °C": {"ωB97M-V": [-7.6, -4.1, -1.4], "PBE0-D3(BJ)": [-6.2, -2.9, -0.6], "r²SCAN-D4": [-5.9, -2.7, -0.4], "ωB97M(2)": [-8.1, -4.5, -2.0], "CCSD(T)": [-8.0, -4.4, -1.9]}}, "SiH4": {"fastest_at_400_°C": "SiH4 → SiH2 + H2", "doubts": ["This molecule is one of the check's. At 837 °C and high pressure, ωB97M-V's rate for single molecules is 7.4 times too slow."], "log10 of the calculated channels' forward rate per second at 200, 300 and 400 °C": {"ωB97M-V": [-13.9, -9.4, -6.3], "PBE0-D3(BJ)": [-14.8, -10.2, -6.9], "r²SCAN-D4": [-15.2, -10.5, -7.2], "ωB97M(2)": [-14.9, -10.2, -7.0], "CCSD(T)": [-14.4, -9.8, -6.7]}}}}, "simulated_growth": {"about": "Simulated every 25 °C. Growth is the metal's atoms a nm² in the last cycle, and counts from 0.15. It's unlimited, as in chemical vapour deposition, if it's over 30 or if a dose of the precursor by itself still deposits over a quarter as much after 200 to 1,900 s of it, on the shared steps, which lack any traps or routes that this cycle's add. That deposit may then still be changing, by tenfold or more. What one reactant deposits otherwise is named at about that share, and etching is a net loss of the metal. Such rates assume an endless supply of gas. Self-limited growth needn't be saturated, since the cycle may clear the residues that stop a reactant by itself. A window is where growth is self-limited, the metal's share of the deposit is within 9 at.% of the film's, the precursor doesn't go on depositing with its residues, and no foreign solid is named. One is named only if it's favoured at the end of every dose (in unlimited growth, of the precursor's), among the elements and the incomplete set of compounds, nearly all binary, that were calculated. The face also has to hold over one atom a nm² of each of its foreign elements, even if only in whole ligands, so a solid may be favoured within a window too. Of several, the one that gains most for each of its atoms is named, though another may be more stable. All four functionals put every checked deposition from a halide, a carbonyl or RuO4 too far uphill, by about half of its enthalpy's mean size, so a lack of growth, or etching, may be false even where they agree.", "doubt": "In the model all sites are alike, and each fragment and top has the best place that was found, so on this face every site can act as the step's edge, and the terraces have no paths of their own. As the precursor lands, a ligand already lets go of much of its hold on the metal, so its binding includes that, and its first barriers aren't those of the whole molecule. Whether a search finds such a form is partly chance, and can make similar precursors' binding differ by over 2 eV. The precursor's carbon has no sink in the model's main runs, so any that stays shuts the face, and limits the growth by assumption. A lack of deposition by the precursor alone, or a window's upper end, is therefore no sign that it's stable. In the other limit, if its carbon can also become graphite with no barrier, which may be too easy, the precursor alone first goes on depositing at 500 °C in rev-vdW-DF2. Only bare C atoms and chains become graphite, so any other fragments can jam the face, and delay that by over 100 K. Near or below the simulated amounts of C*, DFT's layers rebuild the face or react, so their saturation is unsure, and a real face may go on reacting.", "rev-vdW-DF2": {"outcomes": {"50 to 100 °C": "no growth of Mo, with solid MoSi2 favoured", "125 to 175 °C": "no growth of Mo, with solid SiO2 favoured", "200 °C": "no growth of Mo, with solid SiC favoured", "225 to 575 °C": "no growth of Mo, with solid MoSi2 favoured", "600 to 650 °C": "no growth of Mo, with solid Si favoured"}, "°C": [100, 150, 200, 250, 300, 350, 400], "Mo in a cycle": [0, 0, 0, 0.005, 0, 0, 0], "Mo from the precursor alone, with no sink for its carbon": [0, 0, 0, 0, 0.022, 0, 0], "Mo from the precursor alone, if its residues can form solids, and its carbon graphite, with no barrier": [0, 0, 0, 0, 0, 0, 0], "C left in broken ligands by its first dose": [9.3, 8.4, 9.2], "at_400_°C_where_the_cycles_give_no_growth": {"left_on_each_nm2": {"Si*": 16, "C2*": 5.1, "C*": 2.3}, "most_limiting_step": "The face is still slowly filling with C, of which the doses remove less than they bring."}}, "r²SCAN+rVV10": {"outcomes": {"50 °C": "no growth of Mo, with solid SiO2 favoured", "75 to 100 °C": "no growth of Mo, with solid MoSi2 favoured", "125 to 225 °C": "no growth of Mo, with solid SiO2 favoured", "250 °C": "no growth of Mo, with solid SiC favoured", "275 to 600 °C": "no growth of Mo, with solid MoSi2 favoured", "625 to 650 °C": "no growth of Mo, with solid Si favoured"}, "°C": [100, 150, 200, 250, 300, 350, 400], "Mo in a cycle": [0, 0, 0, 0, 0, 0, 0], "Mo from the precursor alone, with no sink for its carbon": [0, 0, 0, 0, 0, 0.015, 0], "Mo from the precursor alone, if its residues can form solids, and its carbon graphite, with no barrier": [0, 0.0065, 0.0052, 0, 0, 0, 0], "still_changing_in_the_last_cycle": "350 °C", "C left in broken ligands by its first dose": [10, 8.7], "at_400_°C_where_the_cycles_give_no_growth": {"left_on_each_nm2": {"Si*": 16, "C2*": 6.2, "C*": 0.8}, "most_limiting_step": "The face is still slowly filling with C, of which the doses remove less than they bring."}}, "optB88-vdW": {"outcomes": {"50 to 200 °C": "no growth of Mo, with solid SiO2 favoured", "225 to 250 °C": "no growth of Mo, with solid SiC favoured", "275 to 650 °C": "no growth of Mo, with solid Si favoured"}, "°C": [100, 150, 200, 250, 300, 350, 400], "Mo in a cycle": [0, 0, 0, 0, 0, 0, 0], "Mo from the precursor alone, with no sink for its carbon": [0, 0, 0, 0, 0.019, 0, 0], "Mo from the precursor alone, if its residues can form solids, and its carbon graphite, with no barrier": [0, 0, 0, 0, 0, 0, 0], "C left in broken ligands by its first dose": [8.2, 8.5], "at_400_°C_where_the_cycles_give_no_growth": {"left_on_each_nm2": {"Si*": 16, "C2*": 5.5, "C*": 1.8}, "most_limiting_step": "The face is still slowly filling with C, of which the doses remove less than they bring."}}, "RPBE": {"outcomes": {"50 to 150 °C": "no growth of Mo, with solid MoSi2 favoured", "175 to 200 °C": "no growth of Mo, with solid SiO2 favoured", "225 to 650 °C": "no growth of Mo, with solid MoSi2 favoured"}, "°C": [100, 150, 200, 250, 300, 350, 400], "Mo in a cycle": [0, 0, 0, 0, 0, 0.012, 0], "Mo from the precursor alone, with no sink for its carbon": [0, 0, 0, 0, 0, 0.016, 0], "Mo from the precursor alone, if its residues can form solids, and its carbon graphite, with no barrier": [0, 0, -0.0098, 0, 0, 0, 0.12], "still_changing_in_the_last_cycle": "350 °C", "C left in broken ligands by its first dose": [8.9, 10, 9.9, 9.8, 7.7, 6.8, 6.1], "at_400_°C_where_the_cycles_give_no_growth": {"left_on_each_nm2": {"Si*": 16, "C*": 4.5, "C2*": 2.7}, "most_limiting_step": "The face is still slowly filling with C, of which the doses remove less than they bring."}}, "rev-vdW-DF2, if every adsorbate crowds every other": {"50 °C": "no growth of Mo, with solid MoC favoured", "75 to 125 °C": "no growth of Mo, with solid SiO2 favoured", "150 to 225 °C": "no growth of Mo, with solid C favoured", "250 to 400 °C": "no growth of Mo, with solid SiO2 favoured", "425 to 650 °C": "no growth of Mo, with solid MoSi2 favoured"}}, "one_simulated_cycle": {"about": "Cycle 100 of rev-vdW-DF2's simulation at 400 °C, on each nm². Only the largest amounts are given.", "doses": [{"dose": "MoO2(acac)2", "gases_given_off_less_taken_up": {}, "left_after_its_purge": {"Si*": 16, "C2*": 5.1, "C*": 2.3}}, {"dose": "SiH4", "gases_given_off_less_taken_up": {}, "left_after_its_purge": {"Si*": 16, "C2*": 5.1, "C*": 2.3}}]}, "simulated_window_up_to_400_°C": {"rev-vdW-DF2": "none", "r²SCAN+rVV10": "none", "optB88-vdW": "none", "RPBE": "none", "agreement": "No functional has one.", "rev-vdW-DF2, if every adsorbate crowds every other": "none"}}